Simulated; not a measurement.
{"formula": "K2MnF4", "space_group": "I4/mmm", "property": "electric field gradients and quadrupole couplings", "method": {"name": "r²SCAN+U (U = 1.7 eV on Mn)", "program": "dft", "known_error": "In our tests on 74 crystals, none a known magnet or with a U, 83 quadrupole couplings lay typically 10% from the measured ones, but small ones can be far off, and in four salts with nearly degenerate d orbitals Fe's Mössbauer splittings were mostly 1.6 to 3 times too large."}, "notes": ["The gradients are for atoms at rest. Vzz is the tensor's principal value of largest size. A coupling is the size of eQVzz/h, for the isotope's tabulated quadrupole moment Q (Stone, IAEA, INDC(NDS)-0833, 2021). A site's number counts its element's sites in the structure's order.", "The gradients are those of the magnetic state, whose order, uneven filling of the orbitals or slight distortion can give a site a gradient or an asymmetry that the structure's symmetry forbids. Where it makes a site's atoms differ, the largest is given. An NQR line leaves out the hyperfine field of that order, which would split it.", "The remaining notes are on the crystal's structure and ground state.", "In our tests on five chlorides and bromides, the gap in r²SCAN with a U was up to 1.5 eV too narrow. We have tested no fluoride, whose gap may be several eV too narrow.", "r²SCAN+U can choose the wrong magnetic order, or give one to a crystal that really has none."], "caution": "The crystal's structure or ground state is in some doubt; see the notes after the results.", "structure": {"cell": {"a": 4.176, "c": 13.204}, "sites": [["K", "4e", 0, 0, 0.3546], ["Mn", "2a", 0, 0, 0], ["F", "4c", 0, 0.5, 0], ["F", "4e", 0, 0, 0.1597]], "relaxed_in": "r²SCAN+U (U = 1.7 eV on Mn)", "starting_structure": "a calculated one from the Materials Project"}, "values": {"sites": {"K": {"Vzz_1e21_V_per_m2": -1.37, "asymmetry": 0.0, "isotope": "39K", "quadrupole_coupling_size_MHz": 2.0, "highest_NQR_line_MHz": 0.998}, "Mn": {"Vzz_1e21_V_per_m2": -0.92, "asymmetry": 0.0, "Vzz_axis": "along c (towards a neighbouring F)", "isotope": "55Mn", "quadrupole_coupling_size_MHz": 7.37, "highest_NQR_line_MHz": 2.21}, "F1": {"Vzz_1e21_V_per_m2": 5.51, "asymmetry": 0.12}, "F2": {"Vzz_1e21_V_per_m2": 2.58, "asymmetry": 0.0}}}, "ground_state": {"method": "r²SCAN+U", "program": "dft", "energy_above_hull_meV_per_atom": 1, "magnetic_order": "antiferromagnetic"}, "notes_on_the_results": {"notes": ["By Löwdin's projections, Mn's d orbitals hold 5.22 electrons, and dxy + dx²−y² − (dxz + dyz)/2 − dz² is 0.00, with z along the axis of Vzz. These counts move charge from anions to cations, so they compare only between sites with like neighbours, and to about 0.03 electron. A positive imbalance makes Vzz more positive, but uneven p orbitals, which aren't counted, often outweigh it.", "The remaining notes are on the crystal's structure and ground state.", "Learned potentials relaxed some other structures of this formula and put them higher, and DFT didn't calculate them, so one may still be lower."]}, "run_times": {"this_property": ["r²SCAN+U single point with electric field gradients (14 atoms, 200 k-points, spin-polarised): 17 s on 16 vCPUs (AMD EPYC).", "r²SCAN+U single point (14 atoms, 200 k-points, spin-polarised): 23 s on 16 vCPUs (AMD EPYC).", "Together these used 11 vCPU-minutes."]}}